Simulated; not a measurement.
{"formula": "CsTl2AcCl6", "space_group": "R3", "property": "Bader charges", "method": {"name": "r²SCAN+rVV10, with Bader's analysis of the density", "program": "our DFT code", "known_error": "In our tests on over 100 crystals, our DFT code's and VASP's mean charges of an element differed by 0.01 e in the median, and by about 0.3 e at most, in perchlorates, where our DFT code's match a calculation with all the electrons."}, "notes": ["A Bader charge is not an oxidation state: in a salt it's usually smaller, and in an alloy it also counts how the atoms share the space.", "Our own script averages the atoms' charges, and gives any maximum of the density on a bond between two like atoms of a non-metal or metalloid to those atoms.", "The values leave out spin–orbit coupling.", "The remaining notes are on the crystal's structure and ground state.", "Without spin–orbit coupling, the gap in r²SCAN+rVV10 of a halide of Tl or Pb is typically about 10% too narrow.", "With spin–orbit coupling a gap in r²SCAN+rVV10 is usually too narrow, so it needn't be nearer the real one than the gap without."], "caution": "The crystal's structure or ground state is in some doubt; see the notes after the results.", "structure": {"cell": {"a": 8.202, "c": 18.817}, "sites": [["Cs", "3a", 0, 0, 0], ["Tl", "3a", 0, 0, 0.2324], ["Tl", "3a", 0, 0, 0.7521], ["Ac", "3a", 0, 0, 0.5276], ["Cl", "9b", 0.0458, 0.7151, 0.1266], ["Cl", "9b", 0.0917, 0.3893, 0.298]], "relaxed_in": "r²SCAN+rVV10", "starting_structure": "a calculated one from the Alexandria database"}, "values": {"mean_charges_e": {"Cs": 0.88, "Tl": 0.75, "Ac": 2.25, "Cl": -0.77}, "mean_basin_volumes_Å3": {"Cs": 39.1, "Tl": 33.8, "Ac": 25.4, "Cl": 36.6}}, "ground_state": {"method": "r²SCAN+rVV10", "program": "our DFT code", "energy_above_hull_meV_per_atom": 94, "magnetic_order": "none"}, "notes_on_the_results": {"notes": ["The basins leave out 4% of the cell, where the density is under 0.001 electrons per bohr³.", "The remaining notes are on the crystal's structure and ground state.", "The crystal's relaxation moved far from the starting structure."]}, "run_times": {"this_property": ["Our DFT code, r²SCAN+rVV10 single point with Bader charges (10 atoms, 5×5×5 k-mesh): 60 s on 4 vCPUs (Intel Xeon)."]}}